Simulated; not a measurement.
{"formula": "Sr2InWO6", "space_group": "P2_1/c", "property": "surface energy and band edges", "of": {"face": "(0 1 0)", "termination": "O, with O at 0.46 Å beneath it as cut"}, "method": {"name": "r²SCAN+U (U = 3 eV on W) on a slab", "program": "dft"}, "notes": ["The cut isn't flat, but goes round some atoms.", "In the slab, the orbitals that have a U started from the crystal's own filling. The free atoms were slightly shaken. The outer ions' other fillings weren't searched, and one may lie lower.", "The slab is bare and stoichiometric. A learned potential (PET-OMat) chose its cut and starting positions, from which r²SCAN+U relaxed it.", "The values leave out spin–orbit coupling.", "The remaining notes are on the crystal's structure and ground state.", "The gap in r²SCAN+U may be too narrow, but a U on Mo or W can also open a gap in a crystal that is really a metal.", "The magnetic orders were compared without spin–orbit coupling, which is strong on W, and can change which is lowest.", "r²SCAN+U can choose the wrong magnetic order, or give one to a crystal that really has none.", "A U can give moments to a compound with one d electron that really has none, as it does the metal SrVO₃, and VO₂, whose ions really pair."], "caution": "Some of these results are doubtful; see the notes after them.", "values": {"surface_energy_J_per_m2": null, "ionisation_energy_eV": null, "electron_affinity_eV": null}, "structure": {"cell": {"a": 5.706, "b": 5.747, "c": 9.895, "beta": 124.67}, "sites": [["Sr", "4e", 0.2558, 0.0315, 0.7513], ["In", "2a", 0, 0, 0], ["W", "2d", 0.5, 0, 0.5], ["O", "4e", 0.1877, 0.0202, 0.2584], ["O", "4e", 0.2662, 0.6993, 0.0323], ["O", "4e", 0.3346, 0.2215, 0.0412]], "relaxed_in": "r²SCAN+U (U = 3 eV on W)", "starting_structure": "a calculated one from the Alexandria database", "slab": {"atoms": 40, "thickness_A": 11.5, "surface_cell": {"a": 5.71, "b": 8.14, "gamma": 90.5}}}, "ground_state": {"method": "r²SCAN+U", "program": "dft", "energy_above_hull_meV_per_atom": 34, "magnetic_order": "ferromagnetic"}, "notes_on_the_results": {"notes": ["The slab, or the cell that it's set against, may not have kept the crystal's state of spins and orbitals. So its figures are unreliable, and none is given as a value.", "The cut breaks 17.2 Sr–O (2.52 to 2.86 Å) and 8.6 In–O (2.13 to 2.20 Å) bonds per nm², besides 4.3 Sr–O (3.20 Å) contacts, for the two new faces together."], "on_the_method": {"known_error": "None applies, since it gives no value."}}, "run_times": {"this_property": ["The learned potential PET-OMat, first guess at the structure, which DFT may not use (20 atoms): 15 s on 4 vCPUs (AMD EPYC).", "The learned potential PET-OMat, screening and relaxations of candidate slabs, 3 runs (at most 96 atoms): from 1.9 min (1 face) to 5.2 min (14 faces) on 16 vCPUs, summing to 9.9 min.", "r²SCAN+U single point, 9 runs: from 11 s (20 atoms, 60 k-points, spin-polarised) to 4.7 min (100 atoms, 12 k-points, spin-polarised, cell with vacuum) on 16 vCPUs, summing to 13 min.", "r²SCAN+U single point, 2 runs (20 atoms, 60 k-points): 20 to 29 s each on 4 vCPUs (Intel Xeon).", "r²SCAN+U relaxation in a fixed cell, 9 runs (spin-polarised): from 29 s (20 atoms, 60 k-points, 6 steps) to 3.6 min (60 atoms, 6 k-points, cell with vacuum, 7 steps) on 16 vCPUs, summing to 13 min.", "r²SCAN+U single point with band energies (100 atoms, 12 k-points, bands at 22 k-points, spin-polarised, cell with vacuum): 6.0 min on 16 vCPUs (AMD EPYC).", "r²SCAN+U single point with band energies (20 atoms, 36 k-points, bands at 1 k-point, spin-polarised): 37 s on 4 vCPUs (Intel Xeon).", "HSE06 single point with band energies, 2 runs (20 atoms, 36 k-points, bands at 2 k-points, spin-polarised): 64 to 94 s each on 16 vCPUs.", "PBEsol+U single point, 2 runs (20 atoms, 12 k-points, spin-polarised): 11 s each on 4 vCPUs (AMD EPYC).", "PBEsol+U search for the lowest filling of the orbitals (20 atoms, 12 k-points, spin-polarised, light settings): 2.2 min on 4 vCPUs (AMD EPYC).", "HSE06 single point, unfinished (60 atoms, 6 k-points, spin-polarised, cell with vacuum): 20 h on 16 vCPUs (Intel Xeon).", "Together these used 332 vCPU-hours.", "These runs were for 3 cuts of its faces together."]}}